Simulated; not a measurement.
{"formula": "Pr8C8Cl5", "space_group": "P2_1/c", "property": "relaxed structure and formation energy", "method": {"name": "r²SCAN", "program": "our DFT code", "known_error": "On compounds of trivalent lanthanides with 4f in the core in our tests, it missed measured volumes by 1.5% and five formation enthalpies by 0.1 eV per atom on average. Its competing phases and elements may have used any of our builds. Put on one zero, their energies agreed within 0.13 meV per atom in nine of ten, but about one magnetic run in fifty ended in another state."}, "notes": ["A learned potential took the relaxation's first steps, and DFT finished it. No distortion of lower symmetry was looked for, except any that an order of spins or orbitals brings, so the crystal may be unstable against one.", "The hull is built from a list of measured and predicted phases of these elements, in the same method. Most of those were relaxed by a learned potential and then loosely by DFT, which in a few left the potential's cell as it was.", "The states at the Fermi level are averaged over about 0.1 eV.", "A label such as Pr1 counts that element's sites, in the structure's order.", "The formation energy is relative to double hcp Pr, graphite and Cl₂ molecules.", "Our list of phases has no other structure of this formula, so none was compared.", "Pr is calculated as trivalent, with its 4f electrons held in the core, so their moment and levels are left out. Its PAW file is pslibrary's, regenerated with an added f projector that was set by agreement with VASP.", "Holding 4f in the core leaves false steps in formation energy from one lanthanide to the next. The energy above the hull mostly cancels these steps. A frozen 4f shell overstates the lanthanides' contraction."], "values": {"formation_energy_eV_per_atom": -1.184, "energy_above_hull_meV_per_atom": 0, "band_gap_eV": 0.0, "states_at_fermi_level_per_eV_per_atom": 0.25, "unenhanced_sommerfeld_coefficient_mJ_per_K2_per_mol_of_atoms": 0.59, "density_g_per_cm3": 5.34, "volume_Å3_per_atom": 20.73, "magnetic_order_without_4f_moments": "none", "dimensions_of_bonding": 3, "is_polar": false, "nearest_neighbours_Å": {"C–C": 1.34, "Pr–C": 2.42, "Pr–Cl": 2.91}, "neighbours": {"Pr1": "4 C at 2.42 to 2.73 Å and 3 Cl (1 at 3.03, 1 at 3.22 and 1 at 3.44 Å) [1 more Cl at 3.89 Å]", "Pr2": "5 C at 2.42 to 2.98 Å and 3 Cl (1 at 3.02, 1 at 3.06 and 1 at 3.22 Å)", "Pr3": "5 C at 2.42 to 2.77 Å and 3 Cl (1 at 2.91, 1 at 3.00 and 1 at 3.25 Å)", "Pr4": "6 C at 2.61 to 2.79 Å and 3 Cl (1 at 2.96, 1 at 2.98 and 1 at 3.35 Å)", "C1, C2, C3 and C4": "1 C at 1.34 to 1.35 Å and 5 Pr at 2.42 to 2.98 Å", "Cl1": "6 Pr (2 at 3.06, 2 at 3.25 and 2 at 3.44 Å)", "Cl2": "5 Pr at 3.00 to 3.35 Å", "Cl3": "4 Pr at 2.91 to 3.03 Å"}, "shortest_distances_of_other_pairs_Å": {"Pr–Pr": 3.48}, "lowest_mixture_of_other_formulas": [{"formula": "Pr14C14Cl9", "space_group": "Pc", "share_of_atoms": 0.881, "formation_energy_eV_per_atom": -1.199, "structure_is_from": "the Materials Project"}, {"formula": "Pr2C2Cl", "space_group": "C2/c", "share_of_atoms": 0.119, "formation_energy_eV_per_atom": -1.061, "structure_is_by_analogy": true}], "energy_above_that_mixture_meV_per_atom": -2}, "structure": {"cell": {"a": 7.679, "b": 16.983, "c": 6.877, "beta": 103.93}, "sites": [["Pr", "4e", 0.1946, 0.1727, 0.896], ["Pr", "4e", 0.2728, 0.0486, 0.3833], ["Pr", "4e", 0.3508, 0.571, 0.3755], ["Pr", "4e", 0.43, 0.6958, 0.8745], ["C", "4e", 0.3377, 0.2151, 0.284], ["C", "4e", 0.3991, 0.0848, 0.7796], ["C", "4e", 0.4472, 0.1606, 0.2349], ["C", "4e", 0.4793, 0.5392, 0.7768], ["Cl", "2a", 0, 0, 0], ["Cl", "4e", 0.0865, 0.5973, 0.9822], ["Cl", "4e", 0.1547, 0.7037, 0.4867]], "relaxed_in": "r²SCAN", "before_relaxation": {"source": "a calculated one from the Materials Project", "space_group": "P2_1/c", "cell": {"a": 7.716, "b": 17.117, "c": 6.836, "beta": 103.99}, "sites": [["Pr", "4e", 0.2009, 0.1733, 0.8965], ["Pr", "4e", 0.2749, 0.0486, 0.3833], ["Pr", "4e", 0.3493, 0.5703, 0.3763], ["Pr", "4e", 0.4256, 0.6951, 0.8759], ["C", "4e", 0.3424, 0.215, 0.2819], ["C", "4e", 0.402, 0.0854, 0.7787], ["C", "4e", 0.4521, 0.1601, 0.2355], ["C", "4e", 0.4788, 0.5383, 0.7768], ["Cl", "2a", 0, 0, 0], ["Cl", "4e", 0.0853, 0.5966, 0.9817], ["Cl", "4e", 0.1503, 0.7026, 0.4835]]}}, "notes_on_the_results": {"notes": ["Through its 4 to 6 C and 3 Cl, each Pr shares faces with 2 to 5 Pr, edges with 8 to 10 Pr, and corners with 2 to 6 Pr.", "The relaxed crystal is itself among the listed phases, one from the Materials Project, and the Materials Project or the COD lists a sample in its space group.", "No lower state came from starting with parallel spins."]}, "run_times": {"relaxation_and_ground_state": ["The learned potential PET-OMat, first guess at the structure, which DFT may not use (42 atoms): 11 s on 4 vCPUs (AMD EPYC).", "Our DFT code, r²SCAN single point, 5 runs (42 atoms): from 18 s (48 k-points, light settings) to 47 s (126 k-points) on 16 vCPUs (AMD EPYC), summing to 2.7 min.", "Our DFT code, r²SCAN relaxation, 2 runs (42 atoms, 6 steps): 49 s (48 k-points) and 94 s (126 k-points) on 16 vCPUs (AMD EPYC).", "Our DFT code, r²SCAN single point with band energies (42 atoms, 60 k-points, bands at 112 k-points): 84 s on 16 vCPUs (AMD EPYC).", "Together these used 1.7 vCPU-hours."]}}